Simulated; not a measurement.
{"formula": "Si2Te3S", "space_group": "Cm", "property": "quasiparticle band gap", "method": {"name": "G₀W₀ from r²SCAN, without phonons or spin–orbit coupling, but for the values that name the coupling", "program": "dft", "known_error": "In our tests on 16 semiconductors with heavy atoms, none an oxide, G₀W₀ from r²SCAN missed the measured band gap by 0.2 eV on average without spin–orbit coupling, and by 0.13 with it."}, "notes": ["For the gap with spin–orbit coupling, each band edge is moved as the coupling moves it in r²SCAN.", "Excitons absorb light below this gap: by some tens of meV in a covalent semiconductor, by up to several tenths of an eV in an oxide, and by 1 to 4 eV where molecular ions or separate groups, such as NO₂⁻ or VO₄³⁻, hold them.", "The DFT code gives the quasiparticle levels, and our own scripts extrapolate them in plane waves and k-points and interpolate them onto a denser mesh of k-points.", "Coordinates of k are in the reciprocal axes of the conventional cell."], "caution": "Some of these results are doubtful; see the notes after them.", "structure": {"cell": {"a": 11.691, "b": 6.172, "c": 6.511, "beta": 122.79}, "sites": [["Si", "4b", 0, 0.2403, 0], ["Te", "2a", 0.1334, 0, 0.366], ["Te", "2a", 0.3617, 0, 0.0793], ["Te", "2a", 0.6264, 0, 0.8926], ["S", "2a", 0.894, 0, 0.717]], "relaxed_in": "r²SCAN+rVV10", "starting_structure": "a calculated one from the Open Quantum Materials Database"}, "values": {"band_gap_eV": 1.93, "gap_type": "indirect", "valence_top_at": "near k = (0.74, 0, −0.65)", "conduction_bottom_at": "zone-boundary point k = (1, 0, 0)", "least_direct_gap_eV": 2.03, "least_direct_gap_at": "zone-boundary point k = (1, 0, 0)", "numerical_error_eV": 0.06, "quasiparticle_weight_at_valence_top": 0.76, "quasiparticle_weight_at_conduction_bottom": 0.78, "gap_between_the_same_states_in_r²SCAN_eV": 0.9, "gap_between_the_same_states_with_bare_exchange_eV": 6.4, "band_gap_with_spin_orbit_eV": 1.93, "least_direct_gap_with_spin_orbit_eV": 2.05}, "ground_state": {"method": "r²SCAN+rVV10", "program": "dft", "energy_above_hull_meV_per_atom": 52, "band_gap_eV": 0.87, "band_gap_with_spin_orbit_eV": 0.88, "magnetic_order": "none"}, "notes_on_the_results": {"notes": ["Those differ slightly, which adds to the error of any difference between the runs, and can by itself fail a check.", "G₀W₀ starts from r²SCAN without rVV10, whose gap on this structure is 0.90 eV.", "On 64 k-points, with the screening and the empty bands cut off at 100 eV, G₀W₀'s gap is an unconverged 1.82 eV. Extrapolating the mesh, from 32 and 64 points, changes that by +0.01 eV. Extrapolating the basis, by runs with harder PAW files and cutoffs of up to 260 eV on a coarser mesh, and by a remainder that is fitted to higher cutoffs in small cells, changes it by +0.09 eV. An edge lies between the mesh's points, where the correction is interpolated. The numerical error is about ±0.06 eV, mostly from the basis.", "G₀W₀ more than doubles r²SCAN's gap, so it depends more than usual on that start. In our tests on 14 such crystals, a start from HSE06 gave 0.1 to 1.3 eV more, with a median of 0.45.", "Spin–orbit coupling changes r²SCAN's gap by under 0.02 eV."]}, "run_times": {"this_property": ["G₀W₀@r²SCAN quasiparticle energies with their ground state, 2 runs (6 atoms, 479 bands, 100 eV screening cutoff): 9 s (4 k-points) and 43 s (32 k-points) on 4 vCPUs (AMD EPYC).", "G₀W₀@r²SCAN quasiparticle energies with their ground state (6 atoms, 4×4×4 k-mesh, 479 bands, 100 eV screening cutoff): 27 s on 16 vCPUs (AMD EPYC).", "G₀W₀@r²SCAN quasiparticle energies with their ground state, 2 runs (6 atoms, 4 k-points): 47 s (513 bands, 105 eV screening cutoff) and 2.2 min (981 bands, 165 eV screening cutoff) on 4 vCPUs (AMD EPYC).", "G₀W₀@r²SCAN quasiparticle energies with their ground state (6 atoms, 4 k-points, 1,911 bands, 260 eV screening cutoff): 3.2 min on 16 vCPUs (AMD EPYC).", "r²SCAN+rVV10 single point with band energies, 2 runs (6 atoms, 120 k-points): 9 s (bands at 3 k-points) and 11 s (bands at 17 k-points) on 4 vCPUs (AMD EPYC).", "r²SCAN single point, 2 runs (6 atoms): 7 s (48 k-points) and 18 s (200 k-points) on 4 vCPUs (AMD EPYC).", "r²SCAN single point with band energies (6 atoms, 120 k-points, bands at 199 k-points): 16 s on 16 vCPUs (AMD EPYC).", "r²SCAN single point with band energies, 2 runs (6 atoms, 120 k-points): 14 s (bands at 10 k-points) and 16 s (bands at 26 k-points) on 4 vCPUs (AMD EPYC).", "r²SCAN+SOC single point with band energies (6 atoms, 72 k-points, with a search for the band edges over many further k-points): 15 s on 16 vCPUs (AMD EPYC).", "r²SCAN single point with band energies (6 atoms, 120 k-points, bands at 2 k-points): 11 s on 4 vCPUs (AMD EPYC).", "Together these used 89 vCPU-minutes."]}}